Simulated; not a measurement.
{"formula": "TlYBeF6", "space_group": "P2_1/m", "property": "refractive index and optical absorption", "method": {"name": "r²SCAN with spin–orbit coupling, by independent particles, with the shift that would give HSE06's gap without the coupling, and without excitons, local fields or phonons", "program": "dft", "known_error": "In our tests it missed 15 measured gaps of compounds of Tl, Pb or Bi by 0.4 eV on average, mostly too low, and eight refractive indices were 4% too high."}, "notes": ["Each transition is smeared by 0.1 eV, which limits how well an onset is placed.", "In our tests on five halides of Tl or Pb, HSE06's gap with the coupling was 0.4 to 1.0 eV narrower than the measured one.", "The remaining notes are on the crystal's structure and ground state.", "The gap of a halide in r²SCAN is typically 25 to 35% too narrow, by our tests.", "With spin–orbit coupling a gap in r²SCAN is usually too narrow, so it needn't be nearer the real one than the gap without."], "structure": {"cell": {"a": 6.454, "b": 5.846, "c": 7.205, "beta": 113.86}, "sites": [["Tl", "2e", 0.0796, 0.25, 0.206], ["Y", "2e", 0.3911, 0.25, 0.8174], ["Be", "2e", 0.7688, 0.25, 0.5357], ["F", "2e", 0.5763, 0.25, 0.6089], ["F", "2e", 0.999, 0.25, 0.7256], ["F", "4f", 0.2441, 0.5367, 0.5964], ["F", "4f", 0.3203, 0.5018, 0.0267]], "relaxed_in": "r²SCAN", "starting_structure": "a guess, made by putting other elements into another crystal's structure, and relaxing or resizing it with learned potentials"}, "values": {"refractive_index_at_long_wavelengths": 1.63, "electronic_permittivity": 2.66, "refractive_index_at_589_nm": 1.65, "refractive_index_at_589_nm_by_polarisation": {"at 42° from a": 1.64, "at 19° from c": 1.65, "along b": 1.66}, "birefringence_at_long_wavelengths": 0.016, "birefringence_at_589_nm": 0.017, "abbe_number": 46, "onset_of_direct_absorption_at_1_per_μm_eV": 6.48, "onset_above_band_gap_eV": 0.15, "onset_of_direct_absorption_at_10_per_μm_eV": 6.48, "direct_absorption_at_589_nm_per_μm": 0, "efficiency_of_an_ideal_solar_cell_0.5_μm_thick_by_direct_absorption_percent": 0.0}, "ground_state": {"method": "r²SCAN", "program": "dft", "energy_above_hull_meV_per_atom": 0, "magnetic_order": "none"}, "notes_on_the_results": {"notes": ["Every transition is moved up by 0.72 eV, which without the coupling would make the least direct gap 6.86 eV, as in HSE06. The coupling narrows r²SCAN's least direct gap by 0.38 eV, to 5.76 eV, which the shift makes 6.48 eV. It narrows r²SCAN's band gap by 0.37 eV, and the same change turns the 6.70 eV in HSE06 into 6.33 eV.", "Up to 13 eV, the mean ε₂, smoothed by 0.1 eV, has peaks of 3.9 at 6.8 eV and 2.9 at 8.4 eV.", "Without the coupling, by the same functional and shift, absorption would reach 1 per μm at 6.86 eV, which is 0.16 eV above its band gap of 6.70 eV; the index at 589 nm would be 1.64; the Abbe number would be 50.0; a film's efficiency would be 0.0%."]}, "run_times": {"this_property": ["r²SCAN single point (18 atoms, 36 k-points): 9 s on 4 vCPUs (Intel Xeon).", "r²SCAN single point (18 atoms, 150 k-points): 7 s on 16 vCPUs (Intel Xeon).", "HSE06 single point with band energies (18 atoms, 24 k-points, bands at 6 k-points): 16 s on 16 vCPUs (AMD EPYC).", "r²SCAN+SOC single point with band energies (18 atoms, 36 k-points, with a search for the band edges over many further k-points): 12 s on 16 vCPUs (Intel Xeon).", "r²SCAN+SOC single point with independent-particle optics (18 atoms, 64 k-points, 1,728-point k-mesh for the optics, 272 bands): 21 min on 16 vCPUs (Intel Xeon).", "r²SCAN single point with independent-particle optics (18 atoms, 64 k-points, 1,728-point k-mesh for the optics, 136 bands): 1.8 min on 16 vCPUs (Intel Xeon).", "r²SCAN single point with independent-particle optics (18 atoms, 72 k-points, 36-point k-mesh for the optics, 136 bands, k·p interpolation between the k-points): 34 s on 4 vCPUs (Intel Xeon).", "Together these used 6.2 vCPU-hours."]}}